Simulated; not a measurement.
{"step": "SiBrI* → SiBr* + I*", "face": "NbSi₂(10-12)", "about": "Part of a network of reactions for the thermal atomic layer deposition of NbSi2 on itself. The slab was cut from the crystal at rev-vdW-DF2's lattice (a = 4.810, c = 6.607 Å), and is 7.6 Å thick, with its lowest 52% of atoms held and Si outermost. In rev-vdW-DF2 it had the lowest surface energy, by only 1 to 3%, of 24 endings of 6 low-index faces that aren't polar, each in its smallest cell, at chemical potentials midway between those of the film's equilibria with its two neighbouring solids. In rev-vdW-DF2's tests of this slab with Cl, CO and an adatom, a finer k-mesh than the energies' moved an energy of adsorption by up to 0.006 eV (0.5%), a wider cell (where the site was the same) by 0.01 eV (1.0%), and more held layers by 0.03 eV (2.5%), where the percentages are of those energies' mean size.", "method": "Plane-wave PAW DFT in our DFT code. rev-vdW-DF2 made the structures and vibrations, from starts that learned potentials proposed, and r²SCAN+rVV10, optB88-vdW and RPBE are single points on those structures. optB88-vdW is close kin to rev-vdW-DF2, so their agreement shows little, and RPBE has no dispersion, so it binds large fragments too weakly. A star marks what is adsorbed. Each fragment is alone in its cell on a clean face, where a film that grows is crowded and rough. Energies are electronic, with no zero-point energy unless they say so. The slab is Nb27Si60, with its lowest 45 atoms held, in a cell of 1.53 nm² by 25 Å, with a dipole correction. Its k-mesh is 2×2 shifted for structures and 3×3 shifted for energies, which are extrapolated from a Gaussian smearing of 0.2 eV. Each energy had a search for lower electronic states. rev-vdW-DF2's also tested for a magnet, and the other methods have spin only where it found one. Wavenumbers are with the slab held still, so by the reduced mass the stretch of a bond to one of its atoms is too low, by up to about half where that atom is much the lighter. Reactants and products are each at their lowest found, and apart, from runs that aren't among those timed here. Atoms count as bonded within 1.22 times the sum of their covalent radii plus 0.1 Å, and hollows of different stacking aren't told apart.", "search": "The learned potential PET-MAD began 18 scans and 40 guesses with the bonds half made, and refined the lowest, which it also tried at 24 other places. Another learned potential climbed from 32 copies of the lowest tops. DFT tried 3 of the lowest paths, and a lower one may exist. Moves between sites and conformers are taken to be faster than the step. One calculator jumped between all these structures, which is the likely cause of any warning on its trajectory's energy.", "known_errors": ["Against 15 barriers of small molecules on Ru, Rh, Ir and NiAl, derived from measurements (three are those of functionals that match molecular beams, one of them RPBE), the mean absolute error was 0.41 eV (46% of the mean size) in rev-vdW-DF2, 0.50 (55%) in r²SCAN+rVV10, 0.35 (39%) in optB88-vdW and 0.16 (18%) in RPBE. On average rev-vdW-DF2 put the 7 from the gas 0.56 eV (77%) too low, the 5 splittings on the surface 0.29 eV (31%) too low and the 3 recombinations 0.28 eV (22%) too high. In rev-vdW-DF2, 29 differences between them of over 0.2 eV (0.87 on average) were 58% off, and 86% had the right sign. So rev-vdW-DF2 missed our pass mark (0.2 eV and 25%, with differences under 50% off and 85% right in sign). RPBE met it. Trends between faces are barely tested. No measured case had a halogen, a precursor or a large ligand, or was on Mo or a silicide.", "A random 162 steps were searched again on PET-MAD alone, about three times as hard and from another seed. In rev-vdW-DF2 its top was over 0.1 eV lower (about 14% of a typical barrier) in 24, and that much higher in 11. Only 10 of the lower ones were converged saddles that lead to the products, and those were at most 0.5 eV lower.", "As a test of the program alone, VASP made r²SCAN+rVV10 single points on the same structures for 1099 steps of smaller fragments without spin. Its barriers differed from our DFT code's by a mean 0.004 eV (0.6% of their mean size), and by at most 0.03."], "outcome": "The top is a saddle that was converged on DFT's forces, with a negative curvature along its mode. DFT relaxations from its two sides gave the structures before and after it. Those could stop at 0.05 eV/Å, so either may be a shelf and no true minimum.", "top_above_the_reactants_eV": {"rev-vdW-DF2": -0.04, "r²SCAN+rVV10": -0.16, "optB88-vdW": -0.05, "RPBE": 0.09, "range": "0.25 eV, of values near zero (0.12 eV without RPBE)"}, "reaction_energy_eV": {"rev-vdW-DF2": -1.0, "r²SCAN+rVV10": -1.12, "optB88-vdW": -0.94, "RPBE": -0.96, "range": "0.18 eV, 18% of their mean size (0.18 eV without RPBE)", "signs": "agree"}, "rates": {"about": "By transition-state theory, at kT/h over the highest in free energy of the top and the two sides, with no tunnelling, diffusion or count of equivalent paths. Where two fragments meet, a constant is per site, and is to be multiplied by both coverages. The adsorbate's atoms vibrate harmonically on a rigid slab, with imaginary modes and those under 50 cm⁻¹ raised to that, which understates the entropy of what is loosely bound.", "°C": [200, 300, 400], "forward": {"rev-vdW-DF2_zero_point_change_to_the_top_eV": 0.0, "rev-vdW-DF2_prefactor_over_the_top_at_300_°C_per_s": "2.1e+12", "log10_rate_constant_per_s": {"rev-vdW-DF2": [12.8, 12.7, 12.6], "r²SCAN+rVV10": [13.0, 13.1, 13.1], "optB88-vdW": [12.9, 12.8, 12.7], "RPBE": [11.4, 11.6, 11.7], "range": [1.6, 1.5, 1.4], "range_without_RPBE": [0.2, 0.4, 0.5]}}, "backward": {"rev-vdW-DF2_zero_point_change_to_the_top_eV": -0.01, "rev-vdW-DF2_prefactor_over_the_top_at_300_°C_per_s": "4.0e+12", "log10_rate_constant_per_s": {"rev-vdW-DF2": [2.4, 4.2, 5.5], "r²SCAN+rVV10": [1.4, 3.6, 5.1], "optB88-vdW": [3.2, 4.9, 6.0], "RPBE": [1.5, 3.5, 4.9], "range": [1.8, 1.4, 1.1], "range_without_RPBE": [1.8, 1.3, 0.9]}}}, "in_rev-vdW-DF2": {"apart": {"SiBrI*": "Si to 1 Nb and 1 Si; I to 1 Nb", "I*": "I to 1 Nb and 1 Si", "SiBr*": "Si to 2 Nb and 2 Si"}, "along_the_path": {"before": {"eV_against_the_top_on_the_structures_mesh": -0.01, "parting_Si2–I3_Å": 2.83, "bonded": "Si to 1 Nb and 2 Si; I to 1 Nb and 1 Si"}, "top": {"eV_against_the_top_on_the_structures_mesh": 0.0, "parting_Si2–I3_Å": 3.05, "bonded": "Si to 1 Nb and 2 Si; I to 1 Nb and 1 Si"}, "after": {"eV_against_the_top_on_the_structures_mesh": -0.87, "parting_Si2–I3_Å": 4.61, "bonded": "Si to 2 Nb and 2 Si; I to 1 Nb and 1 Si"}}, "at_the_top": {"bonds_to_the_slab_Å": {"Si2–Si(s)": [2.32, 2.91], "Si2–Nb(s)": [2.52], "I3–Si(s)": [2.85], "I3–Nb(s)": [2.96]}, "own_bonds_Å": {"Br1–Si2": 2.24, "Si2–I3": 3.05}, "bader_charge_e": -0.42, "bader_charges_e": {"Br1": -0.63, "Si2": 0.55, "I3": -0.35}, "work_function_eV": {"clean": 4.98, "with_it": 4.86}, "d_band_centre_of_the_bonded_atoms_when_clean_eV": 0.62, "largest_move_of_a_slab_atom_Å": 0.86, "wavenumbers_cm-1": "20 35 45 56 71 106 140 289 457", "structure_Å": "Br1 0.00 0.00 2.71; Si2 -0.84 0.38 0.66; I3 -3.31 1.73 1.81; Nb(s) -1.26 -0.71 -1.58; Si(s) -0.26 2.25 -0.58; Si(s) -3.52 -0.09 -0.37; Nb(s) -4.70 2.42 -0.71"}}, "notes": ["In rev-vdW-DF2, r²SCAN+rVV10, optB88-vdW the top lies below the reactants or the products, so the barrier is only the rise to the higher of those."], "doubts": ["Some of these results are doubtful; see the notes after them."], "notes_on_the_results": {"doubts": ["On a rigid slab the saddle has no imaginary mode, so its lowest one is left out of the rates.", "The top moves an atom of the slab by 0.86 Å, so it doesn't simply lie on the face as that was cut."]}, "run_times": ["a search for a fragment's poses with the learned potential PET-MAD (90 atoms): 494 s on 16 vCPUs (Intel Xeon).", "a search for a step's saddles with the learned potential PET-MAD (90 atoms): 523 s on 16 vCPUs (AMD EPYC).", "rev-vdW-DF2 search for a saddle and its ends in our DFT code, with the learned potential PET-MAD choosing the steps, 2 runs (90 atoms): 384 to 705 s each on 16 vCPUs (AMD EPYC).", "rev-vdW-DF2 relaxation of a slab in our DFT code (87 atoms): 33 s on 16 vCPUs (AMD EPYC).", "rev-vdW-DF2 single point on a slab in our DFT code, with a search for lower electronic states, 3 runs (87 to 90 atoms): 16 to 263 s each on 16 vCPUs (AMD EPYC, Intel Xeon).", "r²SCAN+rVV10 single point on a slab in our DFT code, with a search for lower electronic states, 2 runs (87 to 90 atoms): 89 to 170 s each on 16 vCPUs (AMD EPYC, Intel Xeon).", "optB88-vdW single point on a slab in our DFT code, with a search for lower electronic states, 2 runs (87 to 90 atoms): 48 to 100 s each on 16 vCPUs (AMD EPYC, Intel Xeon).", "RPBE single point on a slab in our DFT code, with a search for lower electronic states, 2 runs (87 to 90 atoms): 24 to 112 s each on 16 vCPUs (AMD EPYC, Intel Xeon).", "searches for saddles and their ends with a learned potential, and not DFT (90 atoms): 18 s on one shared H100.", "rev-vdW-DF2 force constants of an adsorbate by finite differences in our DFT code (90 atoms): 261 s on 16 vCPUs (AMD EPYC)."]}